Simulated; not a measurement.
{"property": "binding energies and charge levels of a defect pair", "host": "crystalline InGaZnO₄, with Ga and Zn ordered in rows", "formula": "InGaZnO4", "space_group": "P2/m", "defect": "an interstitial H next to an interstitial H", "symbol": "H_i–H_i", "method": "The defects' values and the gaps are calculated by DFT, and not measured. The main ones are the hybrid HSE06's, with PBE0's and r²SCAN's beside them where those were obtained. The program is the DFT code, a plane-wave PAW code, at 420 eV, with one mean-value k-point in each supercell. In every functional the cell is held at r²SCAN's lattice, and the host's sites and the distances between them are r²SCAN's. At each charge r²SCAN relaxed many starts in the small cell (sites, bonds made or broken, spins and random moves), and the best of those in the main cell. HSE06 then relaxed the best few at the charges that might be stable, with further starts where a carrier might settle on one atom. PBE0, whose gap is wider, relaxed HSE06's lowest states again. Charged cells have Kumagai and Oba's correction (Phys. Rev. B 89, 195205), by our own code, with the static permittivity. Band edges are the perfect crystal's in the same functional, a hybrid's from a coarse mesh plus r²SCAN's change to a fine one, and they aren't shifted to the measured gap. As a check of the size, r²SCAN's lowest structures were relaxed again in the large cell. There is no spin–orbit coupling, dispersion term or vibrational energy. Each run's spin is collinear and fixed. Open shells with no net spin were tried only on dangling bonds in a covalent crystal, or where some moments had turned over by themselves. Holes on separate anions were mostly tried only with parallel spins, so their net spin is undecided.", "known_error": "Against 60 measured levels of pairs, most of them in Si and none a deep one in an oxide, this method's HSE06 missed by 0.09 eV on average and by at most 0.42, so close levels or spins may be in the wrong order, and 14 of the 60 came out metastable or at or beyond a band's edge. Against 18 measured binding energies HSE06 missed by 0.21 eV on average and by at most 0.74, nearly always binding too strongly. Other functionals' values weren't checked against measurements. Levels in wide-gap oxides and nitrides are probably less sure, since they move with the share of exact exchange. The large cell moved about 95% of r²SCAN's levels and bindings by 0.09 eV or less, though it tends to move a layered host's further. Searching 61 defects again, with three times the random moves, found a lower state in HSE06 for 5 of them, by 0.2 to 0.5 eV, and at 7 of 183 stable charges.", "definitions": "The two parts are nearest neighbours of their kinds of site, and an interstitial lies beside its partner or on an atom beside it. A binding energy is the separate parts' energy less the pair's, so it's positive where they attract. At a fixed charge the parts share it in the cheapest way that their counted states allow, which may leave a hole (h⁺) or an electron (e⁻) to the crystal. At a given Fermi level each has its own stable charge, and electrons come and go at that level. A neutral defect is the lowest of its neutral state and its charged ones with their carriers given to the crystal, at the band's edge or self-trapped. Each charge has the lowest sites, shape and spin that were found for it, so a level may join states on unlike sites. Levels are thermodynamic. Stable charges, structures and unlabelled values are HSE06's. A level at or just beyond an edge is of a localised state, and may lie inside the real gap, above all where HSE06's is too narrow. Another functional's values are for the same charges, from its own valence band, and may lie outside its own gap. They're left out where no such state was obtained in it, or its lowest isn't counted. A state isn't counted if a carrier has over 30% of its weight spread on the far half of the atoms, so shallow, hydrogen-like levels are missing, and such a donor or acceptor shows as charged across the gap. Nor is one in which the host breaks down at an extreme charge, by joining its anions with more holes than the parts bring or by further atoms leaving their sites, though most that have a milder charge's shape do count, as do most pairs with v_O at +2. Such states weren't searched in full. A state's energy is its cell's less the perfect cell's, with its electrons exchanged at the valence band's top and no reservoir for its atoms. Its nearest atoms are in Å from its middle. An atom's moment is the spin in its share of the cell, which can be a neighbour's dangling bond's. A small v is a vacancy.", "notes_with_values_in_HSE06_unless_they_name_another_method": [], "band_gap_eV": {"HSE06": 2.98, "PBE0": 3.68, "r2SCAN": 1.78}, "binding_energies": {"at_fixed_charge": [{"reaction": "H_i(+1) + H_i(+1) → H_i–H_i(+2)", "binding_eV": {"HSE06": -0.26, "PBE0": -0.26, "r2SCAN": -0.34, "r2SCAN_in_the_large_cell": -0.45}}], "by_fermi_level_in_HSE06": [{"fermi_level": "the valence band's top", "reaction": "H_i(+1) + H_i(+1) → H_i–H_i(+2)", "binding_eV": {"HSE06": -0.26}}, {"fermi_level": "mid-gap", "reaction": "H_i(+1) + H_i(+1) → H_i–H_i(+2)", "binding_eV": {"HSE06": -0.26}}, {"fermi_level": "the conduction band's bottom", "reaction": "H_i(+1) + H_i(+1) → H_i–H_i(+2)", "binding_eV": {"HSE06": -0.26}}], "between_neutral_defects_in_HSE06": {"binding_eV": {"HSE06": -0.26}, "with_their_carriers_in_the_crystal": ["H_i–H_i(+2)", "H_i(+1)"]}}, "stable_charges_in_HSE06": [2], "charge_transition_levels": [], "levels_at_or_just_beyond_an_edge_in_HSE06": [{"transition": "(+2/0)", "above_valence_band_eV": {"HSE06": 3.05, "PBE0": 3.43, "r2SCAN": 2.01, "r2SCAN_in_the_large_cell": 1.94}, "below_conduction_band_in_HSE06_eV": -0.07, "below_conduction_band_in_PBE0_eV": 0.25}], "parts_alone": {"H_i": {"stable_charges_in_HSE06": [1], "charge_transition_levels": []}}, "states": [{"method": "HSE06", "charge": 2, "stable_for_fermi_levels_eV": [0.0, 2.98], "net_spin_μB": 0, "structure": "One H lies between the sites, with 1 O at 0.98 Å. One H lies between the sites, with 1 O at 0.97 Å. Those two atoms are 2.04 Å apart. Of the host's other atoms, these have drawn together: O–In from 3.38 to 2.24 Å. Of the host's other atoms, these have drawn apart: O–In from 2.23 to 2.98 Å.", "energy_eV": {"HSE06": -36.036}, "of_which_Kumagai_Oba_correction_eV": 0.499, "nearest_atoms": ["H 0.49 0.88 -0.14", "H -0.49 -0.88 0.14", "O -1.38 -1.25 0.20", "O 0.50 1.57 0.56", "O 0.28 -0.12 -1.59", "Zn 0.42 1.79 -1.97", "Ga -1.28 -1.11 -1.88", "In 0.62 -0.13 2.12", "O 1.99 -1.02 0.58", "In -1.27 -3.11 1.47", "O 0.35 -2.18 2.46", "Zn 2.01 -1.08 -1.45", "In -2.93 -0.17 1.45", "O -1.28 0.75 2.42", "In -1.26 2.67 1.42", "O 2.11 2.71 -1.79", "In 2.18 2.74 1.41"], "next_state_found": {"method": "HSE06", "higher_by_eV": {"HSE06": 0.09}, "net_spin_μB": 0, "structure": "One H lies between the sites, with 1 O at 0.98 Å. One H lies between the sites, with 1 O at 0.97 Å. Those two atoms are 1.86 Å apart. Of the host's other atoms, these have drawn together: In–O from 3.38 to 2.32 Å."}}, {"method": "HSE06", "charge": 0, "stable_for_fermi_levels_eV": null, "net_spin_μB": 0, "structure": "One H lies between the sites, with 1 H at 0.73 Å, 4 O at 1.99 to 2.25 Å, 2 Zn at 2.11 to 2.12 Å and 2 Ga at 2.35 to 2.37 Å. One H lies between the sites, with 1 H at 0.73 Å, 4 O at 1.99 to 2.26 Å, 2 Zn at 2.11 Å and 2 Ga at 2.35 to 2.37 Å. Those two atoms are 0.73 Å apart.", "energy_eV": {"HSE06": -29.933}, "of_which_Kumagai_Oba_correction_eV": 0}], "search": {"charges_tried": [-2, -1, 0, 1, 2], "r2SCAN_relaxations_in_the_small_cell": 274, "r2SCAN_relaxations_in_the_main_cell": 24, "HSE06_relaxations": 9}, "host_crystal": {"lattice": "relaxed in r²SCAN", "primitive_cell_Å": ["6.6339 0.0247 0.0277", "-1.6478 2.8541 0.0000", "1.6985 0.9806 8.6079"], "atoms_Å": ["Ga 1.6543 2.8578 0.0470", "In 1.6927 2.8800 5.5759", "Ga 0.0327 1.9216 2.4968", "O 1.6350 2.8467 2.2002", "O 0.0520 1.9327 0.3436", "O 6.6606 1.9428 4.4664", "O 5.0066 0.9878 6.7130", "Zn 1.6929 0.9774 8.5639", "In 5.0097 2.8923 5.5897", "Zn 3.3403 1.9285 2.5878", "O 5.0529 2.9173 2.3209", "O 3.2680 1.8868 0.2505", "O 3.3670 1.9440 4.5695", "O 1.6662 0.9620 6.5822"], "static_permittivity_in_r2SCAN_xx_yy_zz": [9.2, 9.1, 17.2], "supercells": {"small": {"atoms": 84, "nearest_image_Å": 9.9}, "main": {"atoms": 168, "nearest_image_Å": 13.2, "matrix": [[-2, -3, 1], [0, 3, -1], [-1, -3, -1]], "k_point": [0.147, 0.187, -0.292]}, "large": {"atoms": 336, "nearest_image_Å": 17.3}}}, "run_times": ["search of many r²SCAN relaxations, four at a time, in the small cell, 7 runs (85 to 86 atoms): 639 to 1,902 s each on 16 vCPUs (AMD EPYC).", "r²SCAN relaxation, in the main cell, 25 runs: 77 to 225 s each on 8 vCPUs (AMD EPYC).", "HSE06 band edges, in the primitive cell (14 atoms): 20 s on 32 vCPUs (AMD EPYC).", "r²SCAN band edges, in the primitive cell, 2 runs (14 atoms): 8 to 75 s each on 32 vCPUs (AMD EPYC).", "HSE06 relaxation, in the main cell, 10 runs: 7 to 9 s each on one H100.", "r²SCAN relaxation, in the large cell: 64 s on 32 vCPUs (AMD EPYC).", "r²SCAN relaxation, in the large cell, 2 runs: 6 to 8 s each on one H100.", "PBE0 relaxation, in the main cell, 3 runs: 6 to 7 s each on one H100.", "PBE0 band edges, in the primitive cell (14 atoms): 19 s on 32 vCPUs (AMD EPYC)."]}